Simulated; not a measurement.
{"formula": "UNi2P2", "space_group": "I4/mmm", "property": "magnetic ground state among collinear orders", "method": {"name": "r²SCAN", "program": "dft", "known_error": "On compounds of Ce, Yb and the actinides in our tests, it told rightly whether a magnet has a net moment or is an antiferromagnet in 29 of 41, and gave moments to 30 of 43 that have no magnetic order."}, "notes": ["The moments are spins alone, and a site's is that within a sphere whose radius is about 0.4 of its atom's shortest bond.", "The values with spin–orbit coupling rest on a further run, with no atom moved and the spins started along c. All the others leave it out.", "A real form can lie above another if it is made at high pressure or temperature. DFT can also misrank two forms, as r²SCAN puts rutile above anatase, and hcp Co above bcc.", "A partly filled 5f shell has several states in r²SCAN, and a calculation can end in one that is up to 0.1 eV per atom above the lowest, with another gap and another ranking of the magnetic orders. In our tests, r²SCAN's volumes for metals with moments on uranium ran from 4% too small to 7% too large.", "The moments on uranium are the spins alone, without the orbital moment, which opposes the spin and is usually as large or larger. The real moments on uranium, and their order, may be quite different, and in many such metals they vanish.", "The fillings of the 5f orbitals in these states weren't compared, so some of the difference between them may not be a coupling of the spins.", "DFT can miss strong correlation in the 5f bands of uranium, so the real states at the Fermi level may be quite different.", "r²SCAN can give a metal moments that are too large, or that the real one lacks, and can choose the wrong order."], "caution": "Some of these results are doubtful; see the notes after them.", "values": {"magnetic_order": "antiferromagnetic", "kind_of_order_is_decided_in_this_method": true, "net_moment_μB_per_formula_unit": 0.0, "site_moments_μB": {"U": [2.16, -2.16]}, "with_spin_orbit": {"sizes_of_spin_moments_μB": {"U": 1.98}}, "without_it_on_the_same_k_points": {"sizes_of_spin_moments_μB": {"U": 2.16}}, "list_of_orders": [{"order": "the ground state's order (spins opposed in half of the U–U pairs at 3.80 Å and half at 5.65 Å)", "energy_meV_per_magnetic_atom": -34}, {"order": "spins opposed in none of the U–U pairs at 3.80 Å and all at 5.65 Å", "energy_meV_per_magnetic_atom": -16.3}, {"order": "spins opposed in 1/4 of the U–U pairs at 3.80 Å and 3/4 at 5.65 Å", "energy_meV_per_magnetic_atom": -2.9}, {"order": "parallel spins", "energy_meV_per_magnetic_atom": 0}, {"order": "spins opposed in all of the U–U pairs at 3.80 Å and half at 5.65 Å", "energy_meV_per_magnetic_atom": 18.1}]}, "structure": {"cell": {"a": 3.803, "c": 9.92}, "sites": [["U", "2a", 0, 0, 0], ["Ni", "4d", 0, 0.5, 0.25], ["P", "4e", 0, 0, 0.3733]], "relaxed_in": "r²SCAN", "starting_structure": "a calculated one from the Materials Project"}, "measured": ["The measured magnetic order of its U atoms is antiferromagnetic, by neutron diffraction (quoted by Kaczorowski et al., Journal of Physics: Condensed Matter, 1991).", "A real order can be non-collinear, or repeat over a longer distance than any of the few arrangements that are calculated."], "ground_state": {"method": "r²SCAN", "program": "dft", "energy_above_hull_meV_per_atom": 60}, "notes_on_the_results": {"notes": ["By their coarse meshes of k-points, the list's energies can be several meV off.", "The crystal lies 60 meV per atom above another structure of this formula, one built by analogy with a form of ThNi₂P₂, in space group Pnma.", "Spins are opposed in half of the U–U pairs at 3.80 Å and in all at 5.38 Å. The spins form alternating (101) layers, 3.6 Å apart.", "This is the lowest state found from six collinear starts. The list's distances and energies, per U, are from rougher runs with fewer k-points, on the structure relaxed from parallel spins. With the two compared states relaxed and with the full k-points, this state lies 39 meV per U below parallel spins. The list leaves out the state without moments, which lies at +727.", "In its magnetic order, a distortion strains the crystal by up to 0.5%, which is averaged out in the structure that is given."]}}